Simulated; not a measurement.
{"formula": "Sc3CoGa", "space_group": "Fmmm", "property": "magnetic ground state among collinear orders", "method": {"name": "r²SCAN", "program": "dft", "known_error": "On metals of V to Ni other than oxides and halides in our tests, it told rightly whether a magnet has a net moment or is an antiferromagnet in 82 of 96, made strong magnets' net moments 14% too large on average, and gave moments to 13 of 22 that have no magnetic order. Its competing phases and elements may have used any of our builds. Put on one zero, their energies agreed within 0.13 meV per atom in nine of ten, but about one magnetic run in fifty ended in another state."}, "notes": ["The moments are spins alone, and a site's is that within a sphere whose radius is about 0.4 of its atom's shortest bond.", "A label such as Sc2 counts that element's sites, in the structure's order.", "r²SCAN puts the magnetic metals Cr, Fe and Co too low in energy beside many of their compounds, so one that has been made can seem unstable, most of all where that element is among its competing phases.", "Plain r²SCAN's moments in the antiferromagnetic metals that we tested were about right where the measured ones are large, but 1 to 2 μB too high where those are about 2 μB or less. Plain r²SCAN also gives moments, small or large, to many metals that have no magnetic order."], "caution": "Some of these results are doubtful; see the notes after them.", "values": {"magnetic_order": "antiferromagnetic", "kind_of_order_is_decided_in_this_method": true, "net_moment_μB_per_formula_unit": 0.0, "site_moments_μB": {"Sc2": [0.16, -0.16], "Co": [0.93, -0.93]}, "list_of_orders": [{"order": "the ground state's order (spins opposed in none of the Co–Co pairs at 2.99 Å, all at 4.27 Å, all at 7.34 Å and none at 7.38 Å)", "energy_meV_per_magnetic_atom": -13.4}, {"order": "spins opposed in none of the Co–Co pairs at 2.99 Å, none at 4.27 Å, none at 7.34 Å and all at 7.38 Å", "energy_meV_per_magnetic_atom": -10.0}, {"order": "spins opposed in none of the Co–Co pairs at 2.99 Å, all at 4.27 Å, all at 7.34 Å and all at 7.38 Å", "energy_meV_per_magnetic_atom": -7.2}, {"order": "parallel spins on Co", "energy_meV_per_magnetic_atom": 0}, {"order": "spins opposed in all of the Co–Co pairs at 2.99 Å, none at 4.27 Å, none at 7.34 Å and all at 7.38 Å (0.7 μB on Co)", "energy_meV_per_magnetic_atom": 10.3}]}, "structure": {"cell": {"a": 5.976, "b": 8.54, "c": 14.766}, "sites": [["Sc", "8i", 0, 0, 0.1985], ["Sc", "16m", 0, 0.1902, 0.3941], ["Co", "8f", 0.25, 0.25, 0.25], ["Ga", "8g", 0.1994, 0, 0]], "relaxed_in": "r²SCAN", "starting_structure": "a calculated one from the Alexandria database"}, "ground_state": {"method": "r²SCAN", "program": "dft", "energy_above_hull_meV_per_atom": 127}, "notes_on_the_results": {"notes": ["By their coarse meshes of k-points, the list's energies can be several meV off.", "The crystal's relaxation began in space group C2/m with 10 atoms in the primitive cell, and ended within 0.03 Å of the higher symmetry of space group Fmmm.", "Spins are parallel out to 2.99 Å, and opposed in all of the Co–Co pairs at 4.27 Å and in all at 5.21 Å. The spins form alternating (010) layers, 4.3 Å apart.", "This is the lowest state found from 19 collinear starts. The list's distances and energies, per Co, are from rougher runs with fewer k-points, on one structure close to the final one. With the two compared states relaxed and with the full k-points, this state lies 13.3 meV per Co below the state whose large Co spins are parallel. The list leaves out further states, from +13.9 up.", "Parallel spins gain 5.3 meV per Co over the state without moments, to which they first led, when they are relaxed from the opposed order's symmetrised structure and larger moments. The comparison of the orders is with that state."]}}